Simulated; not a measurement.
{"formula": "MgRh2IrO6", "space_group": "R3", "property": "electric field gradients and quadrupole couplings", "method": {"name": "r²SCAN", "program": "dft", "known_error": "These runs use the DFT code's usual PAW data, as the ground state did."}, "notes": ["The gradients are for atoms at rest. Vzz is the tensor's principal value of largest size. A coupling is the size of eQVzz/h, for the isotope's tabulated quadrupole moment Q (Stone, IAEA, INDC(NDS)-0833, 2021). A site's number counts its element's sites in the structure's order.", "Spin–orbit coupling is left out, which can move the gradients at and beside Ir. In our tests it moved some heavy elements' by next to nothing, and Bi's in Bi₂Se₃ by over half.", "The gradients are those of the magnetic state, whose order, uneven filling of the orbitals or slight distortion can give a site a gradient or an asymmetry that the structure's symmetry forbids. Where it makes a site's atoms differ, the largest is given. An NQR line leaves out the hyperfine field of that order, which would split it.", "The gradient at Ir depends on how its open d shell is filled, which spin–orbit coupling, left out here, can change. In our tests on four salts of Fe with nearly degenerate d orbitals, the splittings were mostly 1.6 to 3 times too large.", "The remaining notes are on the crystal's structure and ground state.", "The magnetic orders were compared without spin–orbit coupling, which is strong on Ir, and can change which is lowest.", "r²SCAN can choose the wrong magnetic order, or give one to a crystal that really has none."], "caution": "The crystal's structure or ground state is in some doubt; see the notes after the results.", "values": {"sites": {"Mg": {"Vzz_1e21_V_per_m2": 0.67, "asymmetry": 0.0, "isotope": "25Mg", "quadrupole_coupling_size_MHz": 3.25, "highest_NQR_line_MHz": 0.974}, "Rh1": {"Vzz_1e21_V_per_m2": 0.195, "asymmetry": 0.0}, "Rh2": {"Vzz_1e21_V_per_m2": 3.64, "asymmetry": 0.0}, "Ir": {"Vzz_1e21_V_per_m2": 31.7, "asymmetry": 0.0, "Vzz_axis": "along c", "isotope": "191Ir", "quadrupole_coupling_size_MHz": 626, "highest_NQR_line_MHz": 313}, "O1": {"Vzz_1e21_V_per_m2": -9.38, "asymmetry": 0.44, "isotope": "17O", "quadrupole_coupling_size_MHz": 5.8, "highest_NQR_line_MHz": 1.68}, "O2": {"Vzz_1e21_V_per_m2": -7.33, "asymmetry": 0.61, "isotope": "17O", "quadrupole_coupling_size_MHz": 4.54, "highest_NQR_line_MHz": 1.28}}}, "structure": {"cell": {"a": 5.166, "c": 13.683}, "sites": [["Mg", "3a", 0, 0, 0], ["Rh", "3a", 0, 0, 0.2], ["Rh", "3a", 0, 0, 0.7048], ["Ir", "3a", 0, 0, 0.511], ["O", "9b", 0.0069, 0.3135, 0.1061], ["O", "9b", 0.0289, 0.6674, 0.2701]], "relaxed_in": "r²SCAN", "starting_structure": "a calculated one from the Alexandria database"}, "ground_state": {"method": "r²SCAN", "program": "dft", "energy_above_hull_meV_per_atom": 65, "magnetic_order": "antiferromagnetic"}, "notes_on_the_results": {"notes": ["By Löwdin's projections in the DFT code, Ir's d orbitals hold 7.05 electrons, and dxy + dx²−y² − (dxz + dyz)/2 − dz² is +0.33, with z along the axis of Vzz. These counts move charge from anions to cations, so they compare only between sites with like neighbours, and to about 0.03 electron. A positive imbalance makes Vzz more positive, but uneven p orbitals, which aren't counted, often outweigh it.", "The gradient at Ir is less sure than the known error says.", "The remaining notes are on the crystal's structure and ground state.", "Without a U, the gap in r²SCAN of a compound with moments on an open d shell can be several times too narrow.", "We don't give the band gap with spin–orbit coupling, which is in doubt."]}, "run_times": {"this_property": ["r²SCAN single point with electric field gradients (20 atoms, 500 k-points, spin-polarised): 52 s on 16 vCPUs (Intel Xeon).", "r²SCAN single point (20 atoms, 500 k-points, spin-polarised): 60 s on 16 vCPUs (AMD EPYC).", "Together these used 30 vCPU-minutes."]}}